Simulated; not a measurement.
{"formula": "NaTl3Cr2O8", "space_group": "P-3m1", "property": "refractive index and optical absorption", "method": {"name": "r²SCAN by independent particles, moved to HSE06's gap, without excitons, local fields, phonons or spin–orbit coupling", "program": "dft", "known_error": "In our tests on 54 crystals with direct gaps over 1.2 eV, it missed the refractive index measured below the gap by 3% on average, while Abbe numbers were about a quarter too high, and absorption near the edge was often only half the measured."}, "notes": ["If p, d or f levels of Tl form a band edge, spin–orbit coupling mixes them, which can shrink the spread between polarisations.", "The chromate ion also absorbs light below this gap, by an excitation within the ion, so the gap is no edge of absorption. The onsets and the Abbe number are then too high, and the index too low.", "The onsets share the error of HSE06's gap. We have no test on chromates, and in our tests on 35 oxides of other early transition metals with wide gaps, HSE06 lay 1.0 eV above the measured edge of absorption on average.", "The remaining notes are on the crystal's structure and ground state.", "In a chromate or an alkali metal's vanadate, the gap in r²SCAN can be too wide, as four were by 15 to 23% in our tests."], "caution": "Some of these results are doubtful; see the notes after them.", "values": {"refractive_index_at_long_wavelengths": 2.2, "electronic_permittivity": 4.86, "refractive_index_at_589_nm": 2.32, "refractive_index_at_589_nm_by_polarisation": {"across c": 2.32, "along c": 2.3}, "birefringence_at_long_wavelengths": 0.002, "birefringence_at_589_nm": 0.02, "abbe_number": 14, "onset_of_direct_absorption_at_1_per_μm_eV": 3.51, "onset_above_band_gap_eV": 0.19, "onset_of_direct_absorption_at_10_per_μm_eV": 3.78, "direct_absorption_at_589_nm_per_μm": 0, "efficiency_of_an_ideal_solar_cell_0.5_μm_thick_by_direct_absorption_percent": 1.1}, "structure": {"cell": {"a": 5.868, "c": 7.675}, "sites": [["Na", "1a", 0, 0, 0], ["Tl", "1b", 0, 0, 0.5], ["Tl", "2d", "1/3", "2/3", 0.1715], ["Cr", "2d", "1/3", "2/3", 0.7176], ["O", "2d", "1/3", "2/3", 0.5054], ["O", "6i", 0.1805, 0.8195, 0.791]], "relaxed_in": "r²SCAN", "starting_structure": "a calculated one from the Alexandria database"}, "ground_state": {"method": "r²SCAN", "program": "dft", "energy_above_hull_meV_per_atom": 0, "magnetic_order": "none"}, "notes_on_the_results": {"notes": ["Every transition is moved up by 0.78 eV, which makes the least direct gap 3.51 eV, as in HSE06. The band gap in HSE06 is 3.32 eV, and without phonons nothing is absorbed between the two.", "The transition across r²SCAN's least direct gap, at Γ, is allowed: its Kane energy 2|p|²/m is 1.43 eV, as a mean over polarisations (2.1 across c and 0.00 along c). That is summed over the 2 transitions within about 0.03 eV of the lowest.", "Some polarisation reaches 1 per μm at 3.51 eV, and at 3.80 eV all of them do, a spread of 0.30 eV. By axis, it is first reached at 3.51 eV across c and 3.80 eV along c.", "Up to 11 eV, the mean ε₂, smoothed by 0.1 eV, has peaks of 6.3 at 4.4 eV, 5.8 at 6.4 eV, 8.0 at 8.0 eV and 5.3 at 8.9 eV.", "Spin–orbit coupling, which is left out, narrows the least direct gap by 0.10 eV, and may move the onsets by as much."]}, "run_times": {"this_property": ["HSE06 single point with band energies (14 atoms, 48 k-points, bands at 4 k-points): 33 s on 16 vCPUs (Intel Xeon).", "r²SCAN single point with independent-particle optics (14 atoms, 100 k-points, 119 bands, k·p interpolation between the k-points): 87 s on 4 vCPUs (Intel Xeon).", "r²SCAN single point with independent-particle optics (14 atoms, 100 k-points, 1 k-point for the optics, 34 empty bands): 25 s on 4 vCPUs (Intel Xeon).", "Together these used 16 vCPU-minutes."]}}